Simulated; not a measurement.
{"formula": "Li2CaMnCl8", "space_group": "P-1", "property": "magnetic ground state among collinear orders", "method": {"name": "r²SCAN+U+rVV10 (U = 1.7 eV on Mn)", "program": "dft", "known_error": "On oxides and halides with a U in our tests, it told rightly whether a magnet has a net moment or is an antiferromagnet in 158 of 184, missed measured ordered moments by 0.3 μB on average, and gave an order to 10 of 11 that really have none. Its competing phases and elements may have used any of our builds. Put on one zero, their energies agreed within 0.13 meV per atom in nine of ten, but about one magnetic run in fifty ended in another state."}, "notes": ["The moments are spins alone, and a site's is that within a sphere whose radius is about 0.4 of its atom's shortest bond.", "A label such as Cl1 counts that element's sites, in the structure's order.", "In our tests on five chlorides and bromides, the gap in r²SCAN with a U was up to 1.5 eV too narrow."], "caution": "Some of these results are doubtful; see the notes after them.", "structure": {"cell": {"a": 6.211, "b": 6.221, "c": 7.74, "alpha": 68.84, "beta": 87.88, "gamma": 79.01}, "sites": [["Li", "2i", 0.4697, 0.319, 0.1988], ["Ca", "1a", 0, 0, 0], ["Mn", "1b", 0, 0, 0.5], ["Cl", "2i", 0.0851, 0.2601, 0.2145], ["Cl", "2i", 0.1376, 0.2092, 0.6457], ["Cl", "2i", 0.3352, 0.7691, 0.5203], ["Cl", "2i", 0.3999, 0.7319, 0.0718]], "relaxed_in": "r²SCAN+U+rVV10 (U = 1.7 eV on Mn)", "starting_structure": "a calculated one from the Alexandria database"}, "values": {"magnetic_order": "ferromagnetic", "kind_of_order_is_decided_in_this_method": false, "net_moment_μB_per_formula_unit": 3.0, "magnetisation_T": 0.13, "site_moments_μB": {"Mn": 3.16, "Cl1": -0.07, "Cl2": -0.05, "Cl3": -0.05}, "list_of_orders": [{"order": "spins opposed in none of the Mn–Mn pairs at 6.22 Å and all at 7.74 Å", "energy_meV_per_magnetic_atom": -0.1}, {"order": "parallel spins", "energy_meV_per_magnetic_atom": 0}, {"order": "spins opposed in half of the Mn–Mn pairs at 6.22 Å and all at 7.74 Å", "energy_meV_per_magnetic_atom": 0.5}, {"order": "spins opposed in half of the Mn–Mn pairs at 6.22 Å and none at 7.74 Å", "energy_meV_per_magnetic_atom": 0.6}, {"order": "spins opposed in all of the Mn–Mn pairs at 6.22 Å and all at 7.74 Å", "energy_meV_per_magnetic_atom": 1.5}]}, "ground_state": {"method": "r²SCAN+U+rVV10", "program": "dft", "energy_above_hull_meV_per_atom": 65}, "notes_on_the_results": {"notes": ["By their coarse meshes of k-points, the list's energies can be several meV off.", "The magnetic order is undecided, since the lowest states are too close to rank with confidence. One of them has opposed spins and no net moment, and the values are for another.", "No state is clearly lower than this one, of those found from 12 collinear starts. The list's distances and energies, per Mn, are from rougher runs with fewer k-points, on the structure relaxed from parallel spins. With the full k-points, and relaxed only where that promised a gain, the best other state lies 0.1 meV per Mn lower. That is so slight that parallel spins are shown by convention. The gap depends on the order: in r²SCAN+U+rVV10 and on the same k-points, another state, with opposed spins and no net moment, has a gap that is 0.18 eV wider. The list leaves out further states, from +1.5 up."]}}